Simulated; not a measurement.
{"formula": "Sc3Co2Ge3", "space_group": "Cmcm", "property": "surface energy and work function", "of": {"face": "(1 0 0)", "termination": "Sc3Co2Ge3, with Sc3Co2Ge3 at 2.01 Å beneath it as cut"}, "method": {"name": "r²SCAN on a slab", "program": "dft", "known_error": "In our r²SCAN tests on four faces of Fe and Ni, work functions were 0.25 to 1.0 eV too low, and Fe's mean surface energy matched measurement; other magnets' are untested."}, "notes": ["The slab was started in the crystal's magnetic order, and no other was tried at the face.", "The surface stress is rough: in our test on one face of a metal, it went from 0.8 to 1.9 N/m with the mesh and the thickness.", "The moments are sizes, for each element's outermost atoms, however deep those lie. Each is within a sphere whose radius is about 0.4 of its atom's shortest bond, so a change in that bond at the face changes the value by that alone.", "The cut breaks 21.4 Sc–Ge (2.82 to 2.96 Å), 12.2 Sc–Co (2.89 to 3.02 Å), 6.1 Co–Ge (2.31 Å) and 6.1 Sc–Sc (3.52 Å) bonds per nm², for the two new faces together.", "The slab is bare and stoichiometric. A learned potential (PET-OMat) chose its cut and starting positions, from which r²SCAN relaxed it, with its middle held. A reconstruction may have been missed, and no other thickness was tried.", "The remaining notes are on the crystal's structure and ground state.", "r²SCAN puts the magnetic metals Cr, Fe and Co too low in energy beside many of their compounds, so one that has been made can seem unstable, most of all where that element is among its competing phases.", "r²SCAN can give a metal moments that are too large, or that the real one lacks, and can choose the wrong order."], "structure": {"cell": {"a": 4.029, "b": 9.962, "c": 13.129}, "sites": [["Sc", "4c", 0, 0.1429, 0.25], ["Sc", "8f", 0, 0.4179, 0.1108], ["Co", "8f", 0, 0.2873, 0.5874], ["Ge", "4c", 0, 0.8413, 0.25], ["Ge", "8f", 0, 0.116, 0.0429]], "relaxed_in": "r²SCAN", "starting_structure": "a measured one from the Crystallography Open Database", "slab": {"atoms": 96, "thickness_A": 12.1, "surface_cell": {"a": 9.96, "b": 13.13, "gamma": 90.0}}}, "values": {"surface_energy_J_per_m2": 1.86, "work_function_eV": 4.28, "tensile_surface_stress_averaged_over_directions_N_per_m": 1.1, "outer_atoms_move_out_from_slab_middle_A": {"Sc": {"least": -0.26, "greatest": -0.11}, "Co": -0.04, "Ge": {"least": -0.1, "greatest": 0.2}}, "moment_within_spheres_of_topmost_atoms_μB": {"Co": 1.63}, "their_moment_within_spheres_in_the_crystal_μB": {"Co": 1.07}}, "ground_state": {"method": "r²SCAN", "program": "dft", "energy_above_hull_meV_per_atom": 12, "magnetic_order": "antiferromagnetic"}, "run_times": {"this_property": ["The learned potential PET-OMat, first guess at the structure, which DFT may not use (32 atoms): 8 s on 4 vCPUs (AMD EPYC).", "The learned potential PET-OMat, screening and relaxations of candidate slabs, 3 runs (at most 96 atoms): from 77 s (1 face) to 2.2 min (7 faces) on 16 vCPUs (Intel Xeon), summing to 4.8 min.", "r²SCAN relaxation in a fixed cell, 2 runs (spin-polarised, cell with vacuum, 5 steps): 90 s (32 atoms, 36 k-points) and 2.7 min (64 atoms, 27 k-points) on 16 vCPUs (AMD EPYC).", "r²SCAN relaxation in a fixed cell (96 atoms, 12 k-points, spin-polarised, cell with vacuum, 7 steps): 17 s on one H100 GPU.", "r²SCAN single point, 5 runs (spin-polarised): from 95 s (32 atoms, 420 k-points) to 6.0 min (64 atoms, 70 k-points, cell with vacuum) on 16 vCPUs, summing to 15 min.", "r²SCAN single point (96 atoms, 30 k-points, spin-polarised, cell with vacuum): 15 s on one H100 GPU.", "Together these used 6.3 vCPU-hours and 32 s of an H100.", "These runs were for 3 cuts of its faces together."]}}